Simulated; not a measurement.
{"fragment": "CH3CHCH", "formula": "C3H5", "face": "NiSi₂(111)", "about": "Part of a network of reactions for the thermal atomic layer deposition of NiSi2 on itself. The slab was cut from the crystal at rev-vdW-DF2's lattice (a = 5.437 Å), and is 10.9 Å thick, with its lowest 50% of atoms held and Si outermost. In rev-vdW-DF2 it had the lowest surface energy of 18 endings of 9 low-index faces that aren't polar, each in its smallest cell, at chemical potentials midway between those of the film's equilibria with its two neighbouring solids. In rev-vdW-DF2's tests of this slab with Cl, CO and an adatom, a finer k-mesh than the energies' moved an energy of adsorption by up to 0.02 eV (2.5%), a wider cell (where the site was the same) by 0.009 eV (1.1%), and more held layers by 0.01 eV (1.2%), where the percentages are of those energies' mean size.", "method": "Plane-wave PAW DFT. rev-vdW-DF2 made the structures and vibrations, from starts that learned potentials proposed, and r²SCAN+rVV10, optB88-vdW and RPBE are single points on those structures. optB88-vdW is close kin to rev-vdW-DF2, so their agreement shows little, and RPBE has no dispersion, so it binds large fragments too weakly. A star marks what is adsorbed. Each fragment is alone in its cell on a clean face, where a film that grows is crowded and rough. Energies are electronic, with no zero-point energy unless they say so. The slab is Ni36Si72, with its lowest 54 atoms held, in a cell of 1.15 nm² by 27.5 Å, with a dipole correction. Its k-mesh is 2×2 shifted for structures and 3×3 shifted for energies, which are extrapolated from a Gaussian smearing of 0.2 eV. Each energy had a search for lower electronic states. rev-vdW-DF2's also tested for a magnet, and the other methods have spin only where it found one. Free molecules and solids were relaxed in rev-vdW-DF2 too, in cells and meshes of their own, and each method has one cutoff for them and the slab. Atoms count as bonded within 1.22 times the sum of their covalent radii plus 0.1 Å, and hollows of different stacking aren't told apart. Wavenumbers are with the slab held still, so by the reduced mass the stretch of a bond to one of its atoms is too low, by up to about half where that atom is much the lighter.", "search": "The learned potential PET-MAD relaxed 112 starts, which were made by docking it at random sites. It then tried 64 changes to the lowest. Another learned potential relaxed 144 more starts. DFT relaxed 4 of the proposed structures.", "known_errors": ["Against 9 binding energies of H, O and small molecules on Ru, Rh and Ir, derived from measurements, the mean absolute error was 0.33 eV (29% of the mean size) in rev-vdW-DF2, 0.49 (43%) in r²SCAN+rVV10, 0.33 (29%) in optB88-vdW and 0.29 (25%) in RPBE. In rev-vdW-DF2, all of them were too strong. RPBE's error is mostly that of NH₃ and two alkanes, which it binds too weakly or not at all. In rev-vdW-DF2, 7 differences between them of over 0.2 eV (0.61 on average) were 25% off, and 100% had the right sign. So rev-vdW-DF2 missed our pass mark (0.2 eV and 25%, with differences under 50% off and 85% right in sign). Trends between faces are barely tested. No measured case had a halogen, a precursor or a large ligand, or was on Mo or a compound.", "A random 75 early fragments were searched again, about three times as hard and from another seed. In rev-vdW-DF2 that found a state over 0.1 eV lower (3% of a mean formation energy) in 6 of them, by at most 0.8 eV. The larger ones among them had had about 50 to 65 starts on PET-MAD, where later ones have 112."], "first_starts_that_became_something_else_on_PET-MAD": {"CH3CCH* + H*": 1}, "formation_energy_eV": {"reaction": "3 CH4(g) → CH3CHCH* + 3.5 H2(g)", "rev-vdW-DF2": 2.35, "r²SCAN+rVV10": 2.56, "optB88-vdW": 2.26, "RPBE": 3.01, "range": "0.75 eV, 29% of their mean size (0.30 eV without RPBE)", "signs": "agree"}, "in_rev-vdW-DF2": {"bonded": "C to 1 Si", "bonds_to_the_slab_Å": {"C1–Si(s)": [1.86]}, "own_bonds_Å": {"C1–H2": 1.1, "C1–C3": 1.34, "C3–H4": 1.1, "C3–C5": 1.49, "C5–H6": 1.1, "C5–H7": 1.1, "C5–H8": 1.1}, "bader_charge_e": -0.65, "bader_charges_e": {"C1": -0.74, "H2": 0.03, "C3": -0.02, "H4": 0.02, "C5": 0.03, "H6": 0.01, "H7": 0.01, "H8": 0.01}, "work_function_eV": {"clean": 4.74, "with_it": 4.35}, "largest_move_of_a_slab_atom_Å": 0.05, "poses_and_their_eV_above_it_on_the_structures_mesh": [["C to 1 Si", 0.0], ["C to 1 Ni and 1 Si; C to 1 Si", 0.17], ["C to 1 Ni and 1 Si; C to 1 Si", 0.23]], "structure_Å": "C1 0.00 0.00 1.89; H2 -0.89 -0.51 2.30; C3 0.90 0.54 2.73; H4 1.78 1.04 2.32; C5 0.80 0.51 4.22; H6 -0.10 -0.01 4.57; H7 0.79 1.54 4.63; H8 1.68 0.02 4.66; Si(s) 0.11 0.03 0.03"}, "run_times": ["a search for a fragment's poses with the learned potential PET-MAD (116 atoms): 1,046 s on 16 vCPUs (AMD EPYC).", "relaxations with a learned potential, and not DFT (116 atoms): 15 s on one shared H100.", "rev-vdW-DF2 relaxation of a slab, 5 runs (108 to 116 atoms): 33 to 241 s each on 16 vCPUs (AMD EPYC).", "rev-vdW-DF2 single point on a slab, with a search for lower electronic states, 3 runs (108 to 116 atoms): 26 to 385 s each on 16 vCPUs (AMD EPYC).", "r²SCAN+rVV10 single point on a slab, with a search for lower electronic states, 2 runs (108 to 116 atoms): 128 to 255 s each on 16 vCPUs (AMD EPYC).", "optB88-vdW single point on a slab, with a search for lower electronic states, 2 runs (108 to 116 atoms): 47 to 84 s each on 16 vCPUs (AMD EPYC).", "RPBE single point on a slab, with a search for lower electronic states, 2 runs (108 to 116 atoms): 45 to 57 s each on 16 vCPUs (AMD EPYC).", "rev-vdW-DF2 force constants of an adsorbate by finite differences in the DFT code, 2 runs (116 atoms): 585 to 602 s each on 16 vCPUs (AMD EPYC)."]}